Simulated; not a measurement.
{"formula": "Sc4Bi2SbAs", "space_group": "P2/m", "property": "plasma frequency and Fermi velocity", "method": {"name": "r²SCAN+rVV10", "program": "The DFT code and BoltzTraP2 26.3.1", "known_error": "In our tests on 28 metals, its plasma frequencies missed the measured ones by 13% in the median and were mostly too high, most of all in the magnets Fe and FeSn, at 1.7 and 2.6 times the measured."}, "notes": ["BoltzTraP2 interpolated the bands from 5832 irreducible k-points. The sums over the Fermi surface are at 300 K, without spin–orbit coupling. The plasma frequency is Drude's, unscreened. All electrons are taken to have one mean free path λ, which isn't calculated. Correlations that make electrons heavier are left out."], "structure": {"cell": {"a": 7.12, "b": 4.097, "c": 7.163, "beta": 109.25}, "sites": [["Sc", "2m", 0.2559, 0, 0.7356], ["Sc", "2n", 0.2664, 0.5, 0.2704], ["Bi", "1a", 0, 0, 0], ["Bi", "1e", 0.5, 0.5, 0], ["Sb", "1f", 0, 0.5, 0.5], ["As", "1g", 0.5, 0, 0.5]], "relaxed_in": "r²SCAN+rVV10", "starting_structure": "a calculated one from the Alexandria database"}, "values": {"plasma_frequency_eV": 2.41, "rms_fermi_velocity_1e5_m_per_s": 5.81, "resistivity_times_mean_free_path_1e-16_ohm_m2": 51.0, "lowest_plasma_frequency_eV": 2.24, "highest_plasma_frequency_eV": 2.64, "resistivity_times_mean_free_path_along_best_axis_1e-16_ohm_m2": 43.1, "resistivity_times_mean_free_path_along_worst_axis_1e-16_ohm_m2": 58.0}, "ground_state": {"method": "r²SCAN+rVV10", "program": "dft", "energy_above_hull_meV_per_atom": 32, "magnetic_order": "none"}, "notes_on_the_results": {"notes": ["The plasma frequency is 2.64 eV at 3° from [10−1], 2.33 along b and 2.24 at 3° from [101], with a root mean square of 2.41. On their own k-mesh, these sums have 0.16 states per eV and atom at the Fermi level.", "The resistivity times λ is 43.1 × 10⁻¹⁶ Ω m² at 3° from [10−1], 54.5 along b and 58.0 at 3° from [101], with a harmonic mean of 51.0."]}, "run_times": {"this_property": ["r²SCAN+rVV10 single point with band energies, 11 runs (8 atoms, 240 k-points): from 9 s (bands at 288 k-points) to 44 s (bands at 2,124 k-points) on 16 vCPUs, summing to 4.4 min.", "BoltzTraP2, band interpolation and Boltzmann transport, 4 runs (8 atoms, 5 bands): from 4 s (113 irreducible k-points) to 21 s (2,124 irreducible k-points) on 4 vCPUs (AMD EPYC), summing to 35 s.", "BoltzTraP2, band interpolation and Boltzmann transport (8 atoms, 5 bands, 5,832 irreducible k-points): 88 s on 32 vCPUs (AMD EPYC).", "Together these used 2.0 vCPU-hours."]}}